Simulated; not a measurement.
{"formula": "CsRbRu2O8", "space_group": "C2/m", "property": "relaxed structure and formation energy", "method": {"name": "r²SCAN", "program": "dft", "known_error": "On oxides and halides in our tests, it missed measured formation enthalpies by 0.07 eV per atom and volumes by 1% on average. Its competing phases and elements may have used any of our builds. Put on one zero, their energies agreed within 0.13 meV per atom in nine of ten, but about one magnetic run in fifty ended in another state."}, "notes": ["DFT took every step of the relaxation. No distortion of lower symmetry was looked for, except any that an order of spins or orbitals brings, so the crystal may be unstable against one.", "The hull is built from a list of measured and predicted phases of these elements, in the same method. Most of those were relaxed by a learned potential and then loosely by DFT, which in a few left the potential's cell as it was.", "In our tests the cohesive energies of 22 transition metals missed by 0.4 eV per atom on average, and a compound carries its elements' errors in proportion.", "A label such as O1 counts that element's sites, in the structure's order.", "The formation energy is relative to bcc Cs, bcc Rb, hcp Ru and O₂ molecules.", "Our list of phases has no other structure of this formula, so none was compared.", "Its gap is called direct or indirect in the zone of the magnetic cell, which is twice as large as the crystal's primitive cell and folds its bands.", "The calculation leaves out spin–orbit coupling, which is strong on Ru, and can change or remove the moments, and with them the order and any gap.", "r²SCAN can choose the wrong magnetic order, or give one to a crystal that really has none."], "caution": "Some of these results are doubtful; see the notes after them.", "structure": {"cell": {"a": 10.639, "b": 6.052, "c": 8.061, "beta": 115.69}, "sites": [["Cs", "2a", 0, 0, 0], ["Rb", "2d", 0, 0.5, 0.5], ["Ru", "4i", 0.2358, 0, 0.7112], ["O", "4i", 0.1476, 0, 0.4733], ["O", "4i", 0.4146, 0, 0.7918], ["O", "8j", 0.1911, 0.2372, 0.7911]], "relaxed_in": "r²SCAN", "before_relaxation": {"source": "a calculated one from the Alexandria database", "space_group": "C2/m", "cell": {"a": 11.175, "b": 6.374, "c": 8.008, "beta": 115.36}, "sites": [["Cs", "2a", 0, 0, 0], ["Rb", "2d", 0, 0.5, 0.5], ["Ru", "4i", 0.2292, 0, 0.7043], ["O", "4i", 0.1535, 0, 0.4616], ["O", "4i", 0.4018, 0, 0.7843], ["O", "8j", 0.1797, 0.2238, 0.7856]]}}, "values": {"formation_energy_eV_per_atom": -1.212, "energy_above_hull_meV_per_atom": 16, "cohesive_energy_eV_per_atom": 4.27, "band_gap_eV": 0.17, "gap_is_direct": false, "least_direct_gap_eV": 0.19, "density_g_per_cm3": 3.89, "volume_Å3_per_atom": 19.49, "magnetic_order": "antiferromagnetic", "kind_of_order_is_decided_in_this_method": true, "net_moment_μB_per_formula_unit": 0.0, "dimensions_of_bonding": 3, "is_polar": false, "nearest_neighbours_Å": {"Ru–O": 1.72, "Rb–O": 2.83, "Cs–O": 3.37}, "neighbours": {"Cs": "14 O at 3.37 to 3.46 Å", "Rb": "12 O (6 at 2.83 to 2.87 and 6 at 3.46 to 3.66 Å) [distorted RbO₁₂ icosahedron]", "Ru": "4 O (3 at 1.72 and 1 at 1.73 Å) [RuO₄ tetrahedron, angles 107 to 113°]", "O1": "1 Ru at 1.73 Å, 1 Cs at 3.44 Å and 3 Rb (2 at 3.46 and 1 at 3.66 Å)", "O2": "1 Ru at 1.72 Å, 1 Rb at 2.87 Å and 2 Cs at 3.39 Å", "O3": "1 Ru at 1.72 Å, 1 Rb at 2.83 Å and 2 Cs at 3.37 and 3.46 Å"}, "shortest_distances_of_other_pairs_Å": {"Rb–Ru": 3.83}, "lowest_mixture_of_other_formulas": [{"formula": "CsRuO4", "space_group": "Pnma", "share_of_atoms": 0.5, "formation_energy_eV_per_atom": -1.235, "structure_is_by_analogy": true}, {"formula": "RbRuO4", "space_group": "I4_1/a", "share_of_atoms": 0.5, "formation_energy_eV_per_atom": -1.221, "structure_is_by_analogy": true}], "energy_above_that_mixture_meV_per_atom": 16}, "notes_on_the_results": {"notes": ["Without a U, the gap in r²SCAN of a compound with moments on an open d shell can be several times too narrow."]}, "run_times": {"relaxation_and_ground_state": ["The learned potential PET-MAD, first guess at the structure, which DFT may not use (12 atoms): 18 s on 4 vCPUs (AMD EPYC).", "r²SCAN single point, 4 runs (12 atoms): from 13 s (144 k-points, light settings) to 24 s (48 k-points, spin-polarised) on 4 vCPUs (Intel Xeon), summing to 76 s.", "r²SCAN single point, 30 runs (spin-polarised): from 5 s (12 atoms, 144 k-points, light settings) to 53 s (24 atoms, 200 k-points) on 16 vCPUs, summing to 7.0 min.", "r²SCAN relaxation, 14 runs: from 7 s (12 atoms, 180 k-points, 2 steps) to 79 s (24 atoms, 48 k-points, spin-polarised, 13 steps) on 16 vCPUs, summing to 7.0 min.", "r²SCAN single point with band energies, 2 runs (24 atoms, 200 k-points, spin-polarised): 36 s (bands at 47 k-points) and 53 s (bands at 91 k-points) on 16 vCPUs (Intel Xeon).", "Together these used 4.2 vCPU-hours."]}}